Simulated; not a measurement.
{"material": "amorphous La₃₂Lu₃₀Al₂₀Hf₁₈ oxide", "family": "amorphous high-κ oxides", "design": {"base": "La", "second": "Hf", "second_percent": 18, "third": "Al", "third_percent": 20, "fourth": "Lu", "fourth_percent": 30, "nitrogen": 0}, "nominal_atomic_percent": {"Al": 7.72, "Hf": 6.95, "La": 12.36, "Lu": 11.58, "O": 61.39}, "method": "One cell of this glass, which learned potentials quenched from the melt and DFT then relaxed. One cell's values scatter about the glass's. Springs kept the hot anions from pairing. So fast a quench leaves more disorder than a real glass has, and the composition may really crystallise or unmix. VASP then calculated the cells in r²SCAN+rVV10 at one k-point, without spin. A cell counts as relaxed if no force is over 0.15 eV/Å. A learned potential proposes how the ions follow a strain or a field, and directions in which it slides are pinned. That can leave one cell's modulus a fifth too high. The moduli are Voigt's averages, an upper bound. Neighbours are counted within 1.32 times the cation's usual distance to its three nearest anions, and their means are over the cations. The mean bond length averages each kind of bond's median. The formation energy is from the elements' crystals and molecules, whose runs had their own cutoff and k-meshes, with no correction. The electrons' responses are plain r²SCAN's. The spectrum is of independent electrons on a finer mesh, with the empty bands raised by HSE06's shift. Tauc's line is fitted where α is 30,000 to 200,000 per cm, and no gap is given where it ends well below the cells' lowest transitions. The index is at 633 nm, from ε∞ in a finite field, with that spectrum's dispersion.", "check_against_measurements": {"summary": "Against measurements on dense films and bulk glasses of oxides and oxynitrides, this method's mean error, and its root-mean-square error in a change, were: density 1% low and 5% (45 cases); Young's modulus 18% low and 21% (29 cases); index 1% high and 3% (34 cases); dielectric constant κ 3% low and 37% (76 cases); Tauc gap 13% low and 23% (31 cases, and 1 with no value). Over amorphous materials of all sorts, they were 1% high and 2% for 50 bond lengths, and 1% high and 13% for 53 coordination numbers. No formation energy or thermal conductivity was compared.", "properties": {"density": {"bar": "met", "least_change_taken_as_resolved": "12%"}, "Young's modulus": {"bar": "missed, with an error in a change of 21% (23% among films), against a bar of 11% and 64% for predicting no change", "least_change_taken_as_resolved": "26%"}, "refractive index": {"bar": "missed, with an error in a change of 4.1% among films, against a bar of 3.5% and 19% for predicting no change", "least_change_taken_as_resolved": "7%"}, "dielectric constant κ": {"bar": "missed, with an error in a change of 37% (45% among films), against a bar of 15% and 90% for predicting no change", "least_change_taken_as_resolved": "57%"}, "Tauc gap": {"bar": "missed, with an error in a change of 23%, against a bar of 9% and 39% for predicting no change", "least_change_taken_as_resolved": "26%"}, "mean bond length": {"bar": "missed, with an error in a change of 2.7% among films, against a bar of 2% and 22% for predicting no change", "least_change_taken_as_resolved": "4%"}, "mean coordination number": {"bar": "missed, with an error in a change of 13% (15% among films), against a bar of 10% and 69% for predicting no change", "least_change_taken_as_resolved": "17%"}}}, "known_limit": "In the comparison with measurements, five of nine films with much La or Zr had a calculated κ of 1.6 to 1.8 times the measured one, though two of LaLuO₃ had a third too little. So a rise in κ that comes from adding either may not be real.", "atoms_in_the_cell": {"Al": 7, "Hf": 7, "La": 13, "Lu": 12, "O": 62}, "density_g_per_cm3": 7.493, "youngs_modulus_gpa": 122.703, "mean_coordination": 6.256, "mean_bond_length_angstrom": 2.269, "formation_energy_ev_per_atom": -3.653, "static_dielectric_constant": 19.131, "refractive_index": 2.013, "tauc_gap_ev": 5.211, "bulk_modulus_gpa": 107.29, "shear_modulus_gpa": 46.855, "electronic_dielectric_constant": 3.94, "hse06_gap_between_levels_at_gamma_ev": 5.084, "failures": [], "structure_from_the_learned_potential": {"cubic_cell_side_angstrom": 11.274, "positions_angstrom": {"Al": [[7.418, 1.123, 8.643], [7.399, 2.882, 3.587], [1.9, 6.649, 10.923], [3.85, 5.547, 1.28], [8.754, 5.763, 2.562], [3.829, 11.166, 2.276], [3.532, 8.311, 1.524]], "Hf": [[8.527, 11.022, 3.053], [5.561, 6.781, 6.781], [8.847, 1.078, 6.101], [1.494, 6.847, 3.669], [8.473, 8.75, 0.217], [4.301, 2.905, 2.105], [1.685, 6.858, 7.19]], "La": [[0.822, 1.159, 3.193], [10.292, 0.67, 9.478], [4.221, 8.576, 9.57], [10.821, 9.413, 5.268], [3.286, 9.263, 5.323], [0.008, 8.869, 8.969], [6.18, 8.393, 2.924], [4.143, 1.248, 8.174], [7.479, 4.218, 7.921], [0.238, 3.926, 8.545], [3.093, 4.184, 5.211], [8.947, 2.842, 0.803], [2.239, 1.249, 10.875]], "Lu": [[10.376, 3.961, 4.59], [6.612, 5.731, 11.149], [9.63, 6.499, 6.377], [6.603, 9.904, 5.992], [5.985, 10.999, 0.059], [3.891, 4.861, 8.876], [4.898, 1.087, 4.854], [0.544, 9.484, 1.211], [1.205, 1.032, 6.499], [0.749, 4.33, 1.526], [7.85, 8.585, 8.555], [9.962, 6.031, 10.705]], "O": [[4.563, 9.722, 1.324], [2.747, 6.637, 5.334], [0.703, 5.29, 10.675], [1.455, 10.84, 4.943], [10.99, 6.45, 8.23], [3.784, 7.073, 7.74], [10.481, 8.034, 0.137], [10.01, 5.271, 1.391], [7.147, 0.54, 5.075], [3.447, 2.919, 9.573], [7.861, 7.046, 1.621], [10.661, 2.882, 2.586], [10.533, 0.134, 7.008], [1.835, 7.452, 9.283], [3.09, 8.185, 3.197], [7.986, 9.411, 4.223], [1.185, 1.589, 8.547], [0.922, 4.912, 3.688], [3.488, 5.871, 10.73], [2.049, 6.162, 1.547], [7.691, 10.992, 7.573], [4.721, 10.817, 6.413], [0.586, 2.572, 5.323], [2.104, 10.99, 1.736], [9.878, 0.352, 4.478], [0.655, 10.649, 10.499], [10.905, 2.531, 10.756], [7.81, 1.532, 2.469], [8.215, 7.181, 10.174], [8.821, 2.074, 8.001], [4.62, 1.093, 1.114], [5.053, 4.816, 6.675], [10.154, 10.74, 1.904], [5.648, 2.802, 3.739], [8.295, 4.505, 10.417], [9.27, 5.912, 4.228], [5.922, 8.62, 7.758], [3.367, 1.462, 3.366], [4.279, 10.898, 9.875], [9.147, 9.784, 9.901], [3.318, 1.981, 6.133], [2.311, 8.359, 0.287], [5.17, 4.306, 0.835], [7.824, 4.245, 2.528], [6.564, 9.065, 10.486], [6.184, 2.211, 8.08], [7.572, 0.965, 10.367], [7.557, 6.5, 7.115], [9.508, 8.588, 7.139], [4.75, 10.533, 3.726], [2.302, 2.832, 1.328], [1.479, 8.944, 7.031], [4.826, 7.054, 1.342], [8.473, 2.834, 5.027], [3.693, 4.689, 2.926], [2.087, 4.829, 7.482], [0.341, 8.384, 3.143], [5.89, 5.606, 9.184], [9.901, 4.429, 6.814], [5.551, 8.01, 5.187], [7.459, 10.008, 1.541], [0.297, 7.036, 5.534]]}}, "structure_relaxed_by_dft": {"cubic_cell_side_angstrom": 11.198, "positions_angstrom": {"Al": [[7.39, 1.152, 8.612], [7.316, 2.911, 3.579], [1.869, 6.595, 10.836], [3.821, 5.506, 1.247], [8.707, 5.738, 2.506], [3.823, 11.087, 2.298], [3.513, 8.259, 1.513]], "Hf": [[8.452, 10.997, 3.066], [5.5, 6.727, 6.773], [8.788, 1.088, 6.091], [1.492, 6.752, 3.626], [8.439, 8.681, 0.246], [4.272, 2.899, 2.095], [1.656, 6.803, 7.144]], "La": [[0.806, 1.143, 3.142], [10.224, 0.671, 9.464], [4.224, 8.433, 9.562], [10.716, 9.349, 5.167], [3.253, 9.163, 5.298], [0.013, 8.856, 8.881], [6.141, 8.341, 2.905], [4.16, 1.197, 8.137], [7.448, 4.21, 7.844], [0.228, 3.814, 8.452], [3.051, 4.12, 5.177], [8.803, 2.85, 0.766], [2.271, 1.192, 10.827]], "Lu": [[10.312, 3.925, 4.551], [6.558, 5.763, 11.053], [9.559, 6.471, 6.32], [6.566, 9.81, 5.943], [5.961, 10.924, 0.084], [3.865, 4.779, 8.817], [4.882, 1.089, 4.849], [0.537, 9.4, 1.209], [1.224, 0.977, 6.462], [0.691, 4.252, 1.436], [7.801, 8.553, 8.507], [9.925, 5.977, 10.469]], "O": [[4.553, 9.653, 1.336], [2.735, 6.549, 5.295], [0.746, 5.196, 10.542], [1.462, 10.746, 4.862], [10.833, 6.416, 8.227], [3.699, 7.103, 7.64], [10.429, 7.953, 0.114], [9.891, 5.221, 1.281], [7.128, 0.523, 5.009], [3.489, 2.854, 9.556], [7.808, 7.034, 1.61], [10.521, 2.848, 2.576], [10.456, 0.133, 7.003], [1.784, 7.402, 9.213], [3.08, 8.101, 3.176], [7.988, 9.344, 4.203], [1.217, 1.535, 8.528], [0.927, 4.826, 3.63], [3.474, 5.859, 10.631], [2.013, 6.1, 1.502], [7.633, 10.945, 7.546], [4.663, 10.724, 6.395], [0.612, 2.581, 5.345], [2.117, 10.874, 1.745], [9.834, 0.405, 4.468], [0.653, 10.576, 10.462], [10.829, 2.555, 10.752], [7.685, 1.556, 2.457], [8.176, 7.141, 10.089], [8.803, 2.09, 7.981], [4.612, 1.086, 1.135], [4.994, 4.761, 6.679], [10.119, 10.699, 1.944], [5.573, 2.851, 3.77], [8.189, 4.471, 10.236], [9.245, 5.88, 4.163], [5.867, 8.571, 7.72], [3.35, 1.443, 3.364], [4.249, 10.79, 9.838], [9.091, 9.754, 9.86], [3.298, 1.96, 6.137], [2.304, 8.298, 0.273], [5.131, 4.261, 0.787], [7.723, 4.259, 2.505], [6.524, 8.958, 10.47], [6.168, 2.207, 7.978], [7.537, 1.012, 10.336], [7.506, 6.462, 7.035], [9.421, 8.566, 7.05], [4.783, 10.445, 3.718], [2.288, 2.789, 1.341], [1.43, 8.894, 6.953], [4.809, 7.008, 1.296], [8.368, 2.844, 5.025], [3.665, 4.687, 2.896], [2.061, 4.787, 7.46], [0.329, 8.286, 3.106], [5.8, 5.775, 9.077], [9.831, 4.389, 6.773], [5.529, 7.926, 5.149], [7.438, 9.968, 1.547], [0.311, 6.966, 5.484]]}}, "run_times": ["melt and quench on the learned potential PET-MAD-S 1.6 (with VASP's single points, to correct its pressure), 6 runs (101 atoms): 7,446 to 23,428 s each on 4 vCPUs (AMD EPYC, Intel Xeon).", "r²SCAN+rVV10 relaxation in VASP, 6 runs (101 atoms): 1,736 to 9,022 s each on 16 vCPUs (AMD EPYC).", "r²SCAN response to a field in VASP, 4 runs (101 atoms): 2,536 to 5,132 s each on 16 vCPUs (AMD EPYC, Intel Xeon).", "r²SCAN+rVV10 force constants in VASP, 4 runs (101 atoms): 2,004 to 2,805 s each on 16 vCPUs (AMD EPYC).", "r²SCAN+rVV10 elastic constants in VASP, 5 runs (101 atoms): 2,019 to 3,668 s each on 16 vCPUs (AMD EPYC, Intel Xeon).", "HSE06 levels in VASP, 4 runs (101 atoms): 591 to 2,032 s each on 16 vCPUs (AMD EPYC, Intel Xeon).", "r²SCAN optical spectrum in VASP, 4 runs (101 atoms): 1,478 to 2,630 s each on 16 vCPUs (AMD EPYC, Intel Xeon).", "r²SCAN+rVV10 elastic constants in VASP, with no result: 3,079 s on 16 vCPUs (AMD EPYC)."]}